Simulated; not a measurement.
{"formula": "NH4ReO4", "space_group": "I4_1/a", "property": "Bader charges", "method": {"name": "r²SCAN+rVV10, with Bader's analysis of the density", "program": "our DFT code", "known_error": "In our tests on over 100 crystals, our DFT code's and VASP's mean charges of an element differed by 0.01 e in the median, and by about 0.3 e at most, in perchlorates, where our DFT code's match a calculation with all the electrons."}, "notes": ["A Bader charge is not an oxidation state: in a salt it's usually smaller, and in an alloy it also counts how the atoms share the space.", "Our own script averages the atoms' charges, and gives any maximum of the density on a bond between two like atoms of a non-metal or metalloid to those atoms.", "The values leave out spin–orbit coupling.", "The remaining notes are on the crystal's structure and ground state.", "In a crystal of molecules, the gap in r²SCAN+rVV10 was typically 35 to 45% narrower than by G₀W₀ in our tests."], "values": {"mean_charges_e": {"N": -1.18, "H": 0.51, "Re": 2.95, "O": -0.95}, "mean_basin_volumes_Å3": {"N": 15.6, "H": 2.5, "Re": 11.0, "O": 17.5}}, "structure": {"origin_choice": 2, "cell": {"a": 5.965, "c": 12.152}, "sites": [["N", "4a", 0, 0.25, 0.125], ["H", "16f", 0.0478, 0.1192, 0.1747], ["Re", "4b", 0, 0.25, 0.625], ["O", "16f", 0.1293, 0.4501, 0.7062]], "relaxed_in": "r²SCAN+rVV10", "starting_structure": "a measured one, of the deuterated compound, from the Crystallography Open Database"}, "ground_state": {"method": "r²SCAN+rVV10", "program": "our DFT code", "energy_above_hull_meV_per_atom": 0, "magnetic_order": "none"}, "run_times": {"this_property": ["Our DFT code, r²SCAN+rVV10 single point with Bader charges (20 atoms, 200 k-points): 8 s on 16 vCPUs (Intel Xeon)."]}}